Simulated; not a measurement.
{"formula": "Ba2MnWO6", "space_group": "Fm-3m", "property": "surface energy and band edges", "of": {"face": "(1 1 0)", "termination": "2 O, with Ba2MnWO2 at 1.36 Å beneath it as cut"}, "method": {"name": "r²SCAN+U (U = 1.7 eV on Mn and 3 eV on W) on a slab, with HSE06 for the band edges that are marked so", "program": "dft", "known_error": "Magnets with a gap are untested, and on ten faces of other crystals ionisation energies were on average 0.8 eV too low in r²SCAN and 0.4 eV off in HSE06, and up to 1.7 and 1.1 too low. No slab in those tests had a U."}, "notes": ["The slab was started in the crystal's magnetic order, and no other was tried at the face.", "The band edges are the crystal's own, and leave out the face's states in the gap.", "The moments are sizes, for each element's outermost atoms, however deep those lie. Each is within a sphere whose radius is about 0.4 of its atom's shortest bond, so a change in that bond at the face changes the value by that alone.", "The cut parts a slightly buckled plane of atoms, and a face that ends in the whole plane can have very different values.", "The cut breaks 25.1 Ba–O (2.91 Å) and 8.4 Mn–O (2.18 Å) bonds per nm², for the two new faces together.", "With a U, the d or f electrons at a face may have several states, and no other was sought.", "The slab is bare and stoichiometric. A learned potential (PET-OMat) chose its cut and starting positions, from which r²SCAN+U relaxed it, with its middle held. A reconstruction may have been missed.", "The values leave out spin–orbit coupling.", "The remaining notes are on the crystal's structure and ground state.", "In our tests on oxides of divalent Mn or Ni, the gap in r²SCAN with a U was mostly too narrow, by up to 1.8 eV.", "r²SCAN+U can choose the wrong magnetic order, or give one to a crystal that really has none."], "structure": {"cell": {"a": 8.223}, "sites": [["Ba", "8c", 0.25, 0.25, 0.25], ["Mn", "4a", 0, 0, 0], ["W", "4b", 0.5, 0.5, 0.5], ["O", "24e", 0.2656, 0, 0]], "relaxed_in": "r²SCAN+U (U = 1.7 eV on Mn and 3 eV on W)", "starting_structure": "a calculated one from the Materials Project", "slab": {"atoms": 120, "thickness_A": 17.4, "surface_cell": {"a": 10.07, "b": 10.07, "gamma": 109.5}}}, "values": {"surface_energy_J_per_m2": 1.0, "ionisation_energy_eV": 5.19, "electron_affinity_eV": 2.76, "ionisation_energy_hse06_eV": 5.84, "electron_affinity_hse06_eV": 2.56, "gap_at_face_eV": 1.99, "filled_surface_states_above_valence_top_eV": 0.44, "tensile_surface_stress_averaged_over_directions_N_per_m": 0.9, "outer_atoms_move_out_from_slab_middle_A": {"O": -0.13}, "moment_within_spheres_of_topmost_atoms_μB": {"Mn": 3.95}, "their_moment_within_spheres_in_the_crystal_μB": {"Mn": 4.24}}, "ground_state": {"method": "r²SCAN+U", "program": "dft", "energy_above_hull_meV_per_atom": 0, "magnetic_order": "antiferromagnetic"}, "run_times": {"this_property": ["The learned potential PET-OMat, first guess at the structure, which DFT may not use (20 atoms): 9 s on 4 vCPUs (Intel Xeon).", "The learned potential PET-OMat, screening and relaxations of candidate slabs, 4 runs: from 93 s (at most 96 atoms, 1 face) to 4.5 min (at most 200 atoms, 2 faces) on 16 vCPUs, summing to 9.6 min.", "r²SCAN+U relaxation in a fixed cell, 8 runs (spin-polarised, cell with vacuum): from 59 s (60 atoms, 6 k-points, 5 steps) to 4.7 min (100 atoms, 6 k-points, 8 steps) on 16 vCPUs (AMD EPYC), summing to 20 min.", "r²SCAN+U single point, 14 runs (spin-polarised): from 17 s (40 atoms, 24 k-points) to 2.9 min (100 atoms, 8 k-points, cell with vacuum) on 16 vCPUs (AMD EPYC), summing to 20 min.", "r²SCAN+U single point, 2 runs (20 atoms, spin-polarised): 32 s (48 k-points) and 41 s (36 k-points) on 4 vCPUs (AMD EPYC).", "r²SCAN+U single point with band energies, 4 runs (spin-polarised, cell with vacuum): from 4.3 min (120 atoms, 4 k-points, bands at 14 k-points) to 6.7 min (100 atoms, 8 k-points, bands at 18 k-points) on 16 vCPUs (AMD EPYC), summing to 21 min.", "r²SCAN+U single point with band energies (20 atoms, 36 k-points, bands at 1 k-point, spin-polarised): 24 s on 4 vCPUs (AMD EPYC).", "HSE06 single point with band energies (20 atoms, 36 k-points, bands at 1 k-point, spin-polarised): 37 s on 16 vCPUs (AMD EPYC).", "HSE06 single point, 2 runs (80 atoms, spin-polarised, cell with vacuum): 87 min (6 k-points) and 2.1 h (4 k-points) on 32 vCPUs (AMD EPYC).", "HSE06 single point, unfinished, 2 runs (60 atoms, 6 k-points, spin-polarised, cell with vacuum): 5.0 h each on 16 vCPUs (AMD EPYC).", "Together these used 294 vCPU-hours.", "These runs were for 4 cuts of its faces together."]}}